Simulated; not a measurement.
{"formula": "Mg2Pt5GaB2", "space_group": "P4/mbm", "property": "optical response and colour of a metal", "method": {"name": "r²SCAN", "program": "dft", "known_error": "In our tests on 21 metals, its reflectance near 633 nm missed the measured one by 4 percentage points in the median, but by 19 to 28 in copper, TiN and AuAl₂, and in an earlier test by 38 in VN."}, "notes": ["The spectrum is that of independent particles, without local fields or spin–orbit coupling. The free electrons' damping isn't calculated, but taken as 0.1 eV. The transitions between bands are smeared by 0.1 eV, and their lifetimes, which would smooth peaks and dips, are left out.", "A reflectance is a flat surface's at normal incidence, and the colour is that of its mirror reflection in daylight. They and ε are means over polarisations. The film is free-standing and has that mean ε, and the sunlight is AM1.5G. The sphere is far smaller than the wavelength, and a value for a range is a mean over photon energy.", "The lowest plasmon is taken as the first energy at which ε₁ rises through zero with an ε₂ under 2, or under 5 if that zero is sharp. The strongest peak of energy loss can lie far higher. Over 8 eV ε₁ often grazes zero, so the plasmon can be many eV wide, and another zero could have counted. Its energy hasn't been tested against measurement."], "values": {"unscreened_plasma_energy_of_free_electrons_eV": 4.83, "least_unscreened_plasma_energy_over_polarisations_eV": 3.46, "polarisation_of_plasmon_and_onset": "along c", "lowest_plasmon_eV": 15.91, "interband_onset_eV": null, "reflectance_percent": {"450 nm": 52, "550 nm": 56, "633 nm": 54, "650 nm": 54}, "permittivity_at_633_nm": {"ε1": -1.4, "ε2": 19}, "interband_ε2": {"0.5 eV": 72, "0.75 eV": 53, "1 eV": 30, "1.25 eV": 21, "1.5 eV": 18, "2 eV": 19, "3 eV": 10, "5 eV": 6.6}, "plasmonic_quality_−ε1/ε2_at_633_nm": 0.08, "colour_CIELAB": {"L*": 79, "a*": -1, "b*": 3, "C*": 3}, "sunlight_absorbed_by_an_opaque_piece_percent": 40, "daylight_through_a_10_nm_film_percent": 27, "width_of_hyperbolic_range_eV": 0.0, "absorption_of_a_small_sphere_in_water_um2_per_um3": {"400 to 700 nm": 17, "700 to 1350 nm": 5.8}, "mean_interband_ε2_from_800_to_2500_nm": 37}, "structure": {"cell": {"a": 9.24, "c": 3.204}, "sites": [["Mg", "4g", 0.1746, 0.6746, 0], ["Pt", "2c", 0, 0.5, 0.5], ["Pt", "8j", 0.0737, 0.2136, 0.5], ["Ga", "2a", 0, 0, 0], ["B", "4g", 0.3744, 0.8744, 0]], "relaxed_in": "r²SCAN", "starting_structure": "a calculated one from the Alexandria database"}, "ground_state": {"method": "r²SCAN", "program": "dft", "energy_above_hull_meV_per_atom": 55, "magnetic_order": "none"}, "notes_on_the_results": {"notes": ["The free electrons' plasma energy is 4.83 eV (3.5 across c and 6.8 along c). The plasmon is given for light polarised along c, where the crystal conducts best. That polarisation's ε₁ first rises through zero at 4.28 eV, but with an ε₂ of 6.2 that is too damped to count as a plasmon. The lowest zero that is sharp, or has little loss, is the plasmon at 15.91 eV.", "For light polarised along c, the ε₂ of the transitions between bands is already over 1 at 0.3 eV, the lowest energy that is looked at, so no onset is given. A clear window, in which it stays under 1 just above the plasmon, is looked for only where the plasmon lies under 5 eV.", "At 633 nm, by axis, ε is 2.5 + 17i across c and −9.2 + 22i along c. Depending on the polarisation, it reflects 49% across c and 64% along c, a contrast of 15 points.", "The absorption of a small sphere of it in water has no strong, clear peak between 0.5 and 5 eV, but rises to 57 μm² per μm³ by 5 eV. The sphere's plasmon needs ε₁ near −3.5 and a small ε₂.", "From 3.53 eV to 4.27 eV, ε₁ is negative for one polarisation and positive for another, and that is the widest of several such stretches. But to count as hyperbolic it has to be larger in size than ε₂ in both, and no such range is 0.05 eV wide. Within that stretch it comes nearest at 4.03 eV, where ε is 0.83 + 8.7i across c and −0.62 + 6.3i along c."]}, "run_times": {"this_property": ["r²SCAN single point with independent-particle optics (20 atoms, 224 k-points, 112-point k-mesh for the optics, 269 bands, k·p interpolation between the k-points): 7.1 min on 4 vCPUs (Intel Xeon)."]}}